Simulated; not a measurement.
{"compound": "Cu4(C6H6F9O3P)4(O2CCF3)4", "formula": "C32H24Cu4F48O20P4", "g_per_mol": 2018.5, "ligands_with_charges_guessed_from_their_bond_lengths": {"C6H6F9O3P": "FC(F)(F)COP(OCC(F)(F)F)OCC(F)(F)F, bound by 1 P", "O2CCF3": "FC(F)(F)C(=O)[O-], bound by 2 O to 3 metal atoms"}, "crystal": "The start is a measured structure (at 193 K, Mothes et al., 2010, doi:10.1039/c0dt00347f; COD 7026340). Some of its sites were disordered, and only one of each was kept. As it's used here, it's in C2/c and is made of molecules, with 2 C32H24Cu4F48O20P4 in a primitive cell.", "method": "Plane-wave PAW DFT in VASP 6.6.1, at 520 eV, without spin–orbit coupling. rev-vdW-DF2 relaxed the crystal, with its cell and in its starting symmetry unless a mode at Γ proved clearly unstable, and the free molecule. r²SCAN-D4, r²SCAN+rVV10 and, in all but the dearest crystals, PBE0-D4 are single points on those structures. The compound is taken to stay this crystal and to evaporate whole: melting, other crystal forms, the loss of a ligand and decomposition weren't calculated, so a value doesn't show that it can be sublimed. Each molecule is in a cube that keeps it over 9 Å from its images, with a dipole correction. The crystal's k-mesh is 2×2×1 for its energies, in a primitive cell of 10.3×13.8×24.9 Å, and repeats over at least 10.5 Å for its relaxation. This crystal has no PBE0-D4, as it would probably have taken over 10 hours on the one machine of 32 CPUs that a run has. No other size of molecule was tried in the vapour. Its vibrations weren't calculated, so it has no vapour pressure, and the crystal's stability is untested.", "known_errors": ["In a check against measurements, rev-vdW-DF2 met our marks for enthalpies and temperatures, but missed our mark for changes between like compounds. They're mostly halides, carbonyls, cyclopentadienyls and β-diketonates, with no amide or alkoxide. Some vibrations, single points and gases' shapes were redone after its first scores.", "On 69 measured crystals the enthalpy's mean error was 13% in rev-vdW-DF2, 13% in r²SCAN-D4, 19% in r²SCAN+rVV10 and 11% in PBE0-D4, with biases of +8%, +3%, +17% and +3%. Part of that is the measurements', as two of one compound differ by 13% on average, in the 39 that have several. In rev-vdW-DF2 the change between 92 like pairs was off by 14 kJ/mol (81% of its mean size), with the right sign in 40 of the 53 changes of 10 kJ/mol or more.", "On 29, the kelvins at which a measured pressure is reached were off by 8%, 12%, 8% and 12%, in that order of methods, and the pressures by a mean 1.0, 1.6, 1.0 and 1.7 powers of ten. For the 16 metal-organics, hypothetical packings included, log10 of the calculated pressure over the measured one averaged +1.2, +1.9, +0.1 and +2.4, and 9 M(acac)3's entropies of sublimation were 12 to 20% too high, which r²SCAN+rVV10's high enthalpies offset.", "Hypothetical packings were off by 24% in 25 enthalpies and 15% in 6 temperatures, in rev-vdW-DF2. The worst temperature, ZrBr4's, was off by -44%.", "A second DFT program, our DFT code, repeated 44 early crystals' static energies on the same structures. It differed by a mean 1.5% in r²SCAN+rVV10, but was always lower in rev-vdW-DF2: by 4 to 7% for compounds with carbon, and by up to 18% for halides.", "In small crystals, 680 eV (six tested) or finer grids (five) moved the static energies by 0.6% at most. Another 3 Å on the least vacuum and the mesh's least repeat (eleven) moved them by up to 0.3%, or 2% in SbI3. A larger cell for the vibrations moved six crystals' entropies by up to 1.6%, and their lowest optical modes by up to 7%, but in 39 whose first cell had forces of over 0.04 eV/Å it moved the entropy by up to 6%, and in 17 of those a low mode by 10 to 58%. ", "For a random 30 early molecules of over 35 atoms, a longer search of the gas's shapes, from another seed, gained at most 0.6 kJ/mol (0.3% of the static energy). "], "spin": {"net_unpaired_electrons": "0", "about": "No other spin of the crystal's own molecule was calculated. The monomer's spin was chosen separately."}, "sublimation": [{"change": "Cu4(C6H6F9O3P)4(O2CCF3)4, crystal → Cu4(C6H6F9O3P)4(O2CCF3)4, gas", "static_energy_kJ_per_mol": {"rev-vdW-DF2": 214.5, "r²SCAN-D4": 205.7, "r²SCAN+rVV10": 255.9, "range": "50.2 kJ/mol, 22% of their mean size"}, "enthalpy_at_298_K_kJ_per_mol_guessed_as_2RT_less": {"rev-vdW-DF2": 209.6, "r²SCAN-D4": 200.8, "r²SCAN+rVV10": 250.9, "range": "50.1 kJ/mol, 23% of their mean size"}}, {"change": "1/4 Cu4(C6H6F9O3P)4(O2CCF3)4, crystal → CuC8F12H6O5P (the monomer), gas", "static_energy_kJ_per_mol": {"rev-vdW-DF2": 156.5, "r²SCAN-D4": 171.5, "r²SCAN+rVV10": 192.1, "range": "35.6 kJ/mol, 21% of their mean size"}, "enthalpy_at_298_K_kJ_per_mol_guessed_as_2RT_less": {"rev-vdW-DF2": 151.5, "r²SCAN-D4": 166.6, "r²SCAN+rVV10": 187.1, "range": "35.6 kJ/mol, 21% of their mean size"}}], "parts_of_the_first_static_energy_kJ_per_mol": {"parting_the_rigid_molecules_in_rev-vdW-DF2": 250.9, "their_relaxing_in_the_gas_in_rev-vdW-DF2": -36.4, "the_D4_term_of_r²SCAN-D4": 132.7}, "in_rev-vdW-DF2": {"mean_bonds_Å": {"measured": {"Cu–O": 2.087, "Cu–P": 2.108}, "relaxed_crystal": {"Cu–O": 2.075, "Cu–P": 2.108}, "gas": {"Cu–O": 2.098, "Cu–P": 2.117}}, "crystal": {"density_g_per_cm3": 2.05, "short_contacts_between_molecules_Å": {"F···H": 2.46, "O···H": 2.58, "F···F": 2.87}, "space_group": "C2/c", "hall_symbol": "-C 2yc", "cell_Å_and_degrees": [25.561, 10.304, 24.911, 90.0, 94.652, 90.0], "fractional_sites": "Cu 0.5411 0.9089 0.1810; Cu 0.9298 0.2213 0.1994; P 0.5692 0.9207 0.1038; P 0.8536 0.2127 0.1604; F 0.8699 0.6424 0.1762; F 0.9484 0.7319 0.1806; F 0.9270 0.5846 0.1190; F 0.6235 0.5320 0.2043; F 0.5696 0.4669 0.1362; F 0.5588 0.3993 0.2184; F 0.6494 0.5651 0.0647; F 0.7045 0.6755 0.1190; F 0.7159 0.6665 0.0323; F 0.9369 0.1658 0.0082; F 0.5196 0.6389 0.0392; F 0.5007 0.7452 0.9637; F 0.7010 0.1155 0.1282; F 0.6704 0.2603 0.0693; F 0.6736 0.3048 0.1559; F 0.7966 0.5012 0.0845; F 0.8518 0.4613 0.0237; F 0.7671 0.4319 0.0038; F 0.7439 0.4783 0.2285; F 0.7587 0.3828 0.3074; F 0.8239 0.4718 0.2678; F 0.7838 0.8867 0.0821; F 0.8486 0.9984 0.0520; F 0.8617 0.7972 0.0792; O 0.6109 0.8058 0.0986; O 0.5309 0.9161 0.0481; O 0.6015 0.0483 0.0869; O 0.8553 0.2686 0.1005; O 0.8049 0.2963 0.1802; O 0.8234 0.0734 0.1553; O 0.5628 0.0352 0.2403; O 0.9878 0.0998 0.1824; O 0.9604 0.4091 0.1907; O 0.5562 0.7242 0.2161; C 0.9418 0.5113 0.2109; C 0.5354 0.6200 0.1965; C 0.9217 0.6187 0.1708; C 0.5726 0.5035 0.1889; C 0.6791 0.6747 0.0688; C 0.9849 0.2242 0.0141; C 0.6635 0.2089 0.1189; C 0.8066 0.4196 0.0439; C 0.7785 0.4024 0.2588; C 0.8362 0.9095 0.0897; C 0.6469 0.7966 0.0573; C 0.9813 0.3499 0.0455; C 0.6084 0.1569 0.1227; C 0.8105 0.2793 0.0618; C 0.7876 0.2724 0.2326; C 0.8520 0.9566 0.1464; H 0.6736 0.8807 0.0590; H 0.6260 0.7884 0.0170; H 0.9520 0.4129 0.0239; H 0.9690 0.3271 0.0859; H 0.6042 0.1294 0.1649; H 0.5802 0.2341 0.1104; H 0.7739 0.2511 0.0789; H 0.8172 0.2178 0.0271; H 0.8169 0.2187 0.2589; H 0.7505 0.2178 0.2289; H 0.8950 0.9717 0.1509; H 0.8410 0.8829 0.1753"}, "gas": {"Cu4(C6H6F9O3P)4(O2CCF3)4": {"search": "The learned potential OrbMol-v2 relaxed 80 shaken starts, with any groups turned, and no other isomer tried. DFT relaxed the shape that it has in the crystal's start, and the potential's lowest. The second ended lower, by 2.2 kJ/mol.", "ligand_atoms_at_bonding_distance": "Cu has 3 O and 1 P (×4)", "dipole_D": 2.0, "structure_Å": "Cu 0.993 -1.716 -0.933; Cu 0.416 1.732 -1.391; Cu -1.991 -1.040 0.835; Cu 0.211 1.513 2.121; P 2.108 -2.651 -2.466; P 1.220 3.456 -2.322; P -3.136 -2.743 1.348; P -0.106 2.268 4.079; F 4.760 0.782 1.047; F 3.862 -1.221 1.028; F 4.314 -0.201 -0.868; F -3.678 -1.398 -1.830; F -2.425 -2.017 -3.528; F -3.322 -0.011 -3.495; F -2.027 3.895 -1.017; F -3.324 3.734 0.751; F -3.858 2.692 -1.112; F 1.984 -2.990 3.410; F 1.910 -0.835 3.831; F 0.165 -2.103 4.268; F -0.465 -4.533 -5.366; F 0.047 -6.134 -3.958; F 0.992 -6.081 -5.947; F 0.933 0.845 -5.240; F 0.220 -1.121 -4.548; F 1.724 -1.004 -6.139; F 2.297 -6.024 -1.605; F 4.476 -6.094 -1.837; F 3.583 -6.295 0.165; F 3.671 2.319 -5.723; F 5.049 4.024 -5.525; F 5.025 2.434 -4.001; F 4.563 5.079 -0.926; F 4.373 4.089 1.031; F 4.058 2.945 -0.827; F -0.651 5.504 -5.643; F 0.552 3.694 -5.932; F -1.638 3.607 -6.166; F -2.015 -4.143 5.259; F -3.691 -2.779 5.632; F -3.994 -4.957 5.774; F -7.496 -2.776 1.444; F -6.328 -2.000 3.130; F -7.429 -0.609 1.824; F -1.334 -6.435 1.633; F 0.510 -5.596 0.769; F -0.545 -4.538 2.393; F -1.829 6.247 2.036; F -0.157 4.874 1.621; F 0.027 6.374 3.212; F -4.176 -0.127 3.815; F -4.083 1.528 5.263; F -3.405 1.842 3.201; F 2.398 4.115 3.321; F 2.793 4.394 5.463; F 4.340 3.510 4.171; O 1.216 -3.719 -3.274; O 2.830 -1.782 -3.635; O 3.461 -3.467 -2.067; O 2.400 3.031 -3.340; O 1.847 4.693 -1.474; O 0.240 4.406 -3.205; O -3.093 -2.975 2.941; O -4.715 -2.800 0.964; O -2.819 -4.206 0.709; O -0.396 3.848 4.303; O -1.273 1.629 5.011; O 1.126 2.146 5.117; O 1.089 -2.272 1.010; O -1.035 0.678 -2.332; O -2.716 0.780 0.424; O 2.127 1.263 1.443; O 1.697 0.333 -0.581; O -0.998 -1.250 -1.128; O -0.789 1.992 0.413; O -0.254 -0.681 1.917; C 2.437 0.601 0.423; C -1.475 -0.449 -2.003; C -2.038 1.812 0.211; C 0.626 -1.605 1.967; C 3.871 -0.001 0.401; C -2.744 -0.962 -2.733; C -2.823 3.042 -0.317; C 1.182 -1.911 3.383; C 0.555 -5.307 -4.911; C 1.322 -0.431 -4.972; C 3.475 -5.648 -1.027; C 4.241 3.178 -4.830; C 3.852 4.156 -0.217; C -0.632 4.160 -5.435; C -3.351 -3.977 5.077; C -6.691 -1.752 1.838; C -0.719 -5.280 1.258; C -0.841 5.515 2.622; C -3.432 0.935 4.232; C 3.001 3.557 4.418; C 1.712 -4.475 -4.391; C 2.423 -0.439 -3.921; C 3.544 -4.146 -0.808; C 3.202 3.977 -4.066; C 2.372 4.499 -0.157; C -0.816 3.807 -3.970; C -3.748 -4.062 3.615; C -5.485 -1.591 0.929; C -1.517 -4.524 0.208; C -1.444 4.527 3.607; C -2.030 0.483 4.606; C 2.490 2.147 4.679; H 2.523 -5.150 -4.080; H 2.057 -3.808 -5.195; H 3.297 0.093 -4.319; H 2.058 0.080 -3.020; H 2.735 -3.852 -0.118; H 4.515 -3.903 -0.354; H 3.720 4.664 -3.379; H 2.591 4.543 -4.785; H 1.851 3.692 0.384; H 2.247 5.443 0.389; H -0.840 2.708 -3.873; H -1.775 4.224 -3.631; H -3.417 -5.033 3.216; H -4.841 -3.967 3.538; H -4.907 -0.713 1.261; H -5.841 -1.426 -0.099; H -0.953 -3.621 -0.078; H -1.644 -5.171 -0.672; H -2.040 5.087 4.343; H -2.105 3.845 3.051; H -2.094 -0.214 5.454; H -1.583 -0.032 3.740; H 2.628 1.563 3.756; H 3.081 1.709 5.493"}, "CuC8F12H6O5P (the monomer)": {"search": "The learned potential OrbMol-v2 relaxed 56 shaken starts, with its groups turned and its ligands swung about the metal. DFT relaxed the shape that it has in the crystal's start, and the potential's lowest. The second ended lower, by 2.4 kJ/mol.", "net_unpaired_electrons": 0, "ligand_atoms_at_bonding_distance": "Cu has 1 O and 1 P", "dipole_D": 6.68, "structure_Å": "Cu 0.038 1.770 -0.069; P 0.554 0.039 1.006; F -2.982 3.270 -3.749; F -2.491 4.846 -2.303; F -0.982 4.170 -3.761; F -1.997 -2.016 2.487; F -2.083 -0.758 4.282; F -1.242 -2.790 4.407; F -1.299 -1.742 -2.996; F 0.342 -2.834 -2.016; F 0.540 -0.682 -2.390; F 4.196 -2.046 2.035; F 2.511 -3.133 1.148; F 4.349 -2.810 -0.025; O -0.527 3.137 -1.197; O -2.017 1.571 -1.904; O -0.028 0.007 2.495; O 0.063 -1.329 0.299; O 2.090 -0.365 1.307; C -1.496 2.691 -1.938; C -1.999 3.752 -2.954; C -1.329 -1.676 3.627; C -0.352 -1.661 -2.034; C 3.506 -2.243 0.879; C 0.072 -1.166 3.332; C -0.987 -1.355 -0.690; C 2.960 -0.938 0.321; H 0.552 -0.874 4.276; H 0.648 -1.969 2.850; H -1.517 -0.391 -0.776; H -1.684 -2.160 -0.421; H 3.800 -0.253 0.141; H 2.438 -1.157 -0.622"}}}, "run_times": ["r²SCAN single point on a molecule, to choose its spin, in VASP (132 atoms): 635 s on 32 vCPUs (AMD EPYC).", "rev-vdW-DF2 relaxation of a crystal and its cell in VASP, 3 runs (264 atoms): 4,734 to 11,332 s each on 32 vCPUs (AMD EPYC, Intel Xeon).", "single points on a crystal, up to r²SCAN+rVV10, in VASP (264 atoms): 12,435 s on 32 vCPUs (AMD EPYC).", "rev-vdW-DF2 single point on a molecule in its crystal's shape, in VASP (132 atoms): 1,275 s on 32 vCPUs (Intel Xeon).", "a search of a molecule's shapes, with the learned potential OrbMol-v2, 4 runs (33 to 132 atoms): 57 to 2,578 s each on 8 vCPUs (AMD EPYC, Intel Xeon).", "rev-vdW-DF2 relaxation of a molecule in VASP, 2 runs (132 atoms): 15,444 to 17,477 s each on 32 vCPUs (Intel Xeon).", "single points on a molecule, up to r²SCAN+rVV10, in VASP (132 atoms): 6,081 s on 32 vCPUs (AMD EPYC).", "single points on a molecule, up to PBE0, in VASP (132 atoms): 11,062 s on 32 vCPUs (AMD EPYC).", "r²SCAN single point on a molecule, to choose its spin, in VASP (33 atoms): 72 s on 16 vCPUs (AMD EPYC).", "rev-vdW-DF2 relaxation of a molecule in VASP, 2 runs (33 atoms): 2,022 to 3,053 s each on 16 vCPUs (AMD EPYC).", "single points on a molecule, up to r²SCAN+rVV10, in VASP (33 atoms): 539 s on 16 vCPUs (AMD EPYC).", "single points on a molecule, up to PBE0, in VASP (33 atoms): 488 s on 16 vCPUs (AMD EPYC)."]}